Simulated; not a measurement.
{"series": "Adatoms on Ag(100)", "what_changes": "the adatom", "about": "These values are gathered from the members' own records, and the series may have further members that aren't given here. A pair of members is compared in the methods that have both. The methods disagree on it if two put it in opposite orders, each by more than any stated margin, and it's otherwise too close to tell if one is within that margin. Signs are counted likewise. A percentage is null where the mean size is within the margin. Agreement between methods doesn't show that they're right.", "quantities": [{"quantity": "barrier for hopping, in the easiest direction, in eV", "methods_and_checks": ["Plane-wave PAW in the DFT code. Sites and paths were searched on a learned potential that was corrected to each member's first method, and were converged in every semilocal one, while any hybrid's values are single points. A barrier for hopping is the highest saddle on the lowest route that was found from the adatom's lowest site to a copy of it, less that site's energy. On flat faces, mostly of metals, r²SCAN+rVV10's barriers have a median error of 26% against 87 measurements, which misses our mark of 20%."], "members": [{"member": "H", "r²SCAN+rVV10": 0.062, "PBEsol": 0.114, "RPBE": 0.012}, {"member": "N", "r²SCAN+rVV10": 1.045, "PBEsol": 1.099, "RPBE": 0.769}, {"member": "O", "r²SCAN+rVV10": 0.906, "PBEsol": 0.745, "RPBE": 0.637}, {"member": "F", "r²SCAN+rVV10": 0.195, "PBEsol": 0.129, "RPBE": 0.07}, {"member": "Na", "r²SCAN+rVV10": 0.134, "PBEsol": 0.143, "RPBE": 0.142}, {"member": "Mg", "r²SCAN+rVV10": 0.359, "PBEsol": 0.392, "RPBE": 0.347}, {"member": "Al", "r²SCAN+rVV10": 0.586, "PBEsol": 0.624, "RPBE": 0.53}, {"member": "Si", "r²SCAN+rVV10": 0.919, "PBEsol": 0.967, "RPBE": 0.849}, {"member": "P", "r²SCAN+rVV10": 1.044, "PBEsol": 1.09, "RPBE": 0.966}, {"member": "S", "r²SCAN+rVV10": 0.831, "PBEsol": 0.85, "RPBE": 0.708}, {"member": "Cl", "r²SCAN+rVV10": 0.155, "PBEsol": 0.142, "RPBE": 0.051}, {"member": "Ti", "r²SCAN+rVV10": 0.559, "PBEsol": 0.69, "RPBE": 0.589}, {"member": "V", "r²SCAN+rVV10": 0.516, "PBEsol": 0.657, "RPBE": 0.559}, {"member": "Cr", "r²SCAN+rVV10": 0.45, "PBEsol": 0.543, "RPBE": 0.439}, {"member": "Mn", "r²SCAN+rVV10": 0.474, "PBEsol": 0.587, "RPBE": 0.462}, {"member": "Fe", "r²SCAN+rVV10": 0.609, "PBEsol": 0.791, "RPBE": 0.58}, {"member": "Co", "r²SCAN+rVV10": 0.689, "PBEsol": 0.829, "RPBE": 0.611}, {"member": "Ni", "r²SCAN+rVV10": 0.743, "PBEsol": 0.965, "RPBE": 0.757}, {"member": "Cu", "r²SCAN+rVV10": 0.72, "PBEsol": 0.743, "RPBE": 0.571}, {"member": "Zn", "r²SCAN+rVV10": 0.373, "PBEsol": 0.407, "RPBE": 0.219}, {"member": "Ga", "r²SCAN+rVV10": 0.467, "PBEsol": 0.488, "RPBE": 0.331}, {"member": "Ge", "r²SCAN+rVV10": 0.77, "PBEsol": 0.788, "RPBE": 0.664}, {"member": "Y", "r²SCAN+rVV10": 0.424, "PBEsol": 0.476, "RPBE": 0.373}, {"member": "Zr", "r²SCAN+rVV10": 0.612, "PBEsol": 0.716, "RPBE": 0.585}, {"member": "Nb", "r²SCAN+rVV10": 0.582, "PBEsol": 0.728, "RPBE": 0.591}, {"member": "Mo", "r²SCAN+rVV10": 0.452, "PBEsol": 0.61, "RPBE": 0.457}, {"member": "Ru", "r²SCAN+rVV10": 0.761, "PBEsol": 1.004, "RPBE": 0.751}, {"member": "Rh", "r²SCAN+rVV10": 0.894, "PBEsol": 1.107, "RPBE": 0.892}, {"member": "Pd", "r²SCAN+rVV10": 0.843, "PBEsol": 0.88, "RPBE": 0.7}, {"member": "Ag", "r²SCAN+rVV10": 0.542, "PBEsol": 0.564, "RPBE": 0.398}, {"member": "In", "r²SCAN+rVV10": 0.338, "PBEsol": 0.353, "RPBE": 0.222}, {"member": "Sn", "r²SCAN+rVV10": 0.612, "PBEsol": 0.626, "RPBE": 0.525}, {"member": "Sb", "r²SCAN+rVV10": 0.772, "PBEsol": 0.8, "RPBE": 0.718}, {"member": "Hf", "r²SCAN+rVV10": 0.732, "PBEsol": 0.775, "RPBE": 0.639}, {"member": "W", "r²SCAN+rVV10": 0.618, "PBEsol": 0.803, "RPBE": 0.606}, {"member": "Re", "r²SCAN+rVV10": 0.61, "PBEsol": 0.816, "RPBE": 0.57}, {"member": "Os", "r²SCAN+rVV10": 0.909, "PBEsol": 1.198, "RPBE": 0.922}, {"member": "Ir", "note": "Its own record lists a doubt.", "r²SCAN+rVV10": 1.077, "PBEsol": 1.338, "RPBE": 1.107}, {"member": "Pt", "r²SCAN+rVV10": 1.121, "PBEsol": 1.145, "RPBE": 0.966}, {"member": "Au", "r²SCAN+rVV10": 0.656, "PBEsol": 0.68, "RPBE": 0.479}, {"member": "Pb", "r²SCAN+rVV10": 0.494, "PBEsol": 0.503, "RPBE": 0.414}, {"member": "Bi", "r²SCAN+rVV10": 0.662, "PBEsol": 0.684, "RPBE": 0.61}], "agreement": {"margin": 0.02, "all methods": {"on_each_member's_sign": {"agree": 41, "disagree": 0, "too_close_to_tell": 1}, "on_each_pair's_order": {"agree": 719, "disagree": 66, "too_close_to_tell": 76}}, "PBEsol against r²SCAN+rVV10": {"on_each_member's_sign": {"agree": 42, "disagree": 0}, "on_each_pair's_order": {"agree": 749, "disagree": 54, "too_close_to_tell": 58}, "mean_difference": 0.0779, "mean_absolute_difference_as_percent_of_the_mean_size": 14.3, "mean_absolute_difference_in_changes_between_members_as_percent_of_their_mean_size": 34.4}, "RPBE against r²SCAN+rVV10": {"on_each_member's_sign": {"agree": 41, "disagree": 0, "too_close_to_tell": 1}, "on_each_pair's_order": {"agree": 752, "disagree": 44, "too_close_to_tell": 65}, "mean_difference": -0.0697, "mean_absolute_difference_as_percent_of_the_mean_size": 12.3, "mean_absolute_difference_in_changes_between_members_as_percent_of_their_mean_size": 28.9}}}, {"quantity": "adsorption energy, in eV", "methods_and_checks": ["Plane-wave PAW in the DFT code. Sites and paths were searched on a learned potential that was corrected to each member's first method, and were converged in every semilocal one, while any hybrid's values are single points. An adsorption energy is from the clean slab and the free atom, and is negative where the atom binds. Against 26 measured adsorption energies of metal atoms, nearly all on metals, r²SCAN+rVV10's median error is 26% (0.53 eV; always guessing the measured median gives 15%), and it binds too strongly in 21. That misses our mark of 10%."], "members": [{"member": "H", "r²SCAN+rVV10": -2.137, "PBEsol": -2.266, "RPBE": -1.847}, {"member": "B", "note": "Its own record lists a doubt.", "r²SCAN+rVV10": -4.235, "PBEsol": -4.854, "RPBE": -3.876}, {"member": "C", "note": "Its own record lists a doubt.", "r²SCAN+rVV10": -4.116, "PBEsol": -4.916, "RPBE": -3.783}, {"member": "N", "r²SCAN+rVV10": -2.531, "PBEsol": -3.242, "RPBE": -2.303}, {"member": "O", "r²SCAN+rVV10": -3.84, "PBEsol": -4.197, "RPBE": -3.347}, {"member": "F", "r²SCAN+rVV10": -3.899, "PBEsol": -3.981, "RPBE": -3.45}, {"member": "Na", "r²SCAN+rVV10": -1.842, "PBEsol": -1.869, "RPBE": -1.48}, {"member": "Mg", "r²SCAN+rVV10": -1.701, "PBEsol": -1.734, "RPBE": -1.115}, {"member": "Al", "r²SCAN+rVV10": -3.263, "PBEsol": -3.468, "RPBE": -2.638}, {"member": "Si", "r²SCAN+rVV10": -4.088, "PBEsol": -4.449, "RPBE": -3.487}, {"member": "P", "r²SCAN+rVV10": -3.615, "PBEsol": -4.03, "RPBE": -3.069}, {"member": "S", "r²SCAN+rVV10": -4.305, "PBEsol": -4.498, "RPBE": -3.599}, {"member": "Cl", "r²SCAN+rVV10": -3.465, "PBEsol": -3.388, "RPBE": -2.786}, {"member": "Ti", "r²SCAN+rVV10": -2.795, "PBEsol": -3.411, "RPBE": -2.494}, {"member": "V", "r²SCAN+rVV10": -2.508, "PBEsol": -2.989, "RPBE": -2.175}, {"member": "Cr", "r²SCAN+rVV10": -2.061, "PBEsol": -2.305, "RPBE": -1.631}, {"member": "Mn", "r²SCAN+rVV10": -2.3, "PBEsol": -2.559, "RPBE": -1.707}, {"member": "Fe", "r²SCAN+rVV10": -2.619, "PBEsol": -3.004, "RPBE": -2.03}, {"member": "Co", "r²SCAN+rVV10": -2.898, "PBEsol": -3.153, "RPBE": -2.159}, {"member": "Ni", "r²SCAN+rVV10": -2.947, "PBEsol": -3.555, "RPBE": -2.43}, {"member": "Cu", "r²SCAN+rVV10": -3.056, "PBEsol": -3.053, "RPBE": -2.191}, {"member": "Zn", "r²SCAN+rVV10": -1.362, "PBEsol": -1.34, "RPBE": -0.556}, {"member": "Ga", "r²SCAN+rVV10": -2.925, "PBEsol": -3.082, "RPBE": -2.183}, {"member": "Ge", "r²SCAN+rVV10": -3.721, "PBEsol": -3.996, "RPBE": -3.01}, {"member": "Y", "r²SCAN+rVV10": -3.433, "PBEsol": -3.887, "RPBE": -2.76}, {"member": "Zr", "r²SCAN+rVV10": -3.31, "PBEsol": -4.115, "RPBE": -2.914}, {"member": "Nb", "r²SCAN+rVV10": -2.851, "PBEsol": -3.475, "RPBE": -2.479}, {"member": "Mo", "r²SCAN+rVV10": -2.103, "PBEsol": -2.496, "RPBE": -1.642}, {"member": "Ru", "r²SCAN+rVV10": -3.028, "PBEsol": -3.608, "RPBE": -2.366}, {"member": "Rh", "r²SCAN+rVV10": -3.263, "PBEsol": -4.061, "RPBE": -2.769}, {"member": "Pd", "r²SCAN+rVV10": -3.5, "PBEsol": -3.441, "RPBE": -2.407}, {"member": "Ag", "r²SCAN+rVV10": -2.579, "PBEsol": -2.518, "RPBE": -1.672}, {"member": "In", "r²SCAN+rVV10": -2.773, "PBEsol": -2.846, "RPBE": -1.995}, {"member": "Sn", "r²SCAN+rVV10": -3.513, "PBEsol": -3.713, "RPBE": -2.76}, {"member": "Sb", "r²SCAN+rVV10": -3.211, "PBEsol": -3.493, "RPBE": -2.531}, {"member": "Hf", "r²SCAN+rVV10": -3.534, "PBEsol": -4.169, "RPBE": -2.835}, {"member": "W", "r²SCAN+rVV10": -2.667, "PBEsol": -3.16, "RPBE": -2.184}, {"member": "Re", "r²SCAN+rVV10": -2.608, "PBEsol": -2.921, "RPBE": -1.806}, {"member": "Os", "r²SCAN+rVV10": -3.407, "PBEsol": -3.981, "RPBE": -2.654}, {"member": "Ir", "note": "Its own record lists a doubt.", "r²SCAN+rVV10": -3.915, "PBEsol": -4.683, "RPBE": -3.267}, {"member": "Pt", "r²SCAN+rVV10": -4.664, "PBEsol": -4.878, "RPBE": -3.691}, {"member": "Au", "r²SCAN+rVV10": -3.392, "PBEsol": -3.266, "RPBE": -2.321}, {"member": "Pb", "r²SCAN+rVV10": -3.206, "PBEsol": -3.428, "RPBE": -2.516}, {"member": "Bi", "r²SCAN+rVV10": -2.864, "PBEsol": -3.21, "RPBE": -2.275}], "agreement": {"margin": 0.02, "all methods": {"on_each_member's_sign": {"agree": 44, "disagree": 0}, "on_each_pair's_order": {"agree": 809, "disagree": 117, "too_close_to_tell": 20}}, "PBEsol against r²SCAN+rVV10": {"on_each_member's_sign": {"agree": 44, "disagree": 0}, "on_each_pair's_order": {"agree": 831, "disagree": 99, "too_close_to_tell": 16}, "mean_difference": -0.333, "mean_absolute_difference_as_percent_of_the_mean_size": 11.3, "mean_absolute_difference_in_changes_between_members_as_percent_of_their_mean_size": 36.7}, "RPBE against r²SCAN+rVV10": {"on_each_member's_sign": {"agree": 44, "disagree": 0}, "on_each_pair's_order": {"agree": 854, "disagree": 70, "too_close_to_tell": 22}, "mean_difference": 0.61, "mean_absolute_difference_as_percent_of_the_mean_size": 19.7, "mean_absolute_difference_in_changes_between_members_as_percent_of_their_mean_size": 28.1}}}, {"quantity": "barrier for exchange with a surface atom, in eV", "methods_and_checks": ["Plane-wave PAW in the DFT code. Sites and paths were searched on a learned potential that was corrected to each member's first method, and were converged in every semilocal one, while any hybrid's values are single points. In an exchange the adatom takes a surface atom's place, and that atom becomes the adatom. On flat faces, mostly of metals, r²SCAN+rVV10's barriers have a median error of 26% against 87 measurements, which misses our mark of 20%."], "members": [{"member": "Mg", "r²SCAN+rVV10": 0.611, "PBEsol": 0.639, "RPBE": 0.32}, {"member": "Al", "r²SCAN+rVV10": 0.448, "PBEsol": 0.461, "RPBE": 0.212}, {"member": "Si", "r²SCAN+rVV10": 0.447, "PBEsol": 0.453, "RPBE": 0.263}, {"member": "Ti", "r²SCAN+rVV10": 0.566, "PBEsol": 0.528, "RPBE": 0.312}, {"member": "V", "r²SCAN+rVV10": 0.586, "PBEsol": 0.606, "RPBE": 0.378}, {"member": "Cr", "r²SCAN+rVV10": 0.672, "PBEsol": 0.661, "RPBE": 0.423}, {"member": "Mn", "r²SCAN+rVV10": 0.595, "PBEsol": 0.567, "RPBE": 0.333}, {"member": "Fe", "r²SCAN+rVV10": 0.443, "PBEsol": 0.499, "RPBE": 0.268}, {"member": "Co", "r²SCAN+rVV10": 0.49, "PBEsol": 0.488, "RPBE": 0.312}, {"member": "Ni", "r²SCAN+rVV10": 0.483, "PBEsol": 0.462, "RPBE": 0.317}, {"member": "Cu", "r²SCAN+rVV10": 0.508, "PBEsol": 0.56, "RPBE": 0.376}, {"member": "Zn", "r²SCAN+rVV10": 0.509, "PBEsol": 0.558, "RPBE": 0.323}, {"member": "Ga", "r²SCAN+rVV10": 0.54, "PBEsol": 0.567, "RPBE": 0.344}, {"member": "Ge", "r²SCAN+rVV10": 0.571, "PBEsol": 0.599, "RPBE": 0.412}, {"member": "Y", "r²SCAN+rVV10": 0.455, "PBEsol": 0.519, "RPBE": 0.257}, {"member": "Zr", "r²SCAN+rVV10": 0.437, "PBEsol": 0.405, "RPBE": 0.228}, {"member": "Nb", "r²SCAN+rVV10": 0.565, "PBEsol": 0.508, "RPBE": 0.349}, {"member": "Mo", "r²SCAN+rVV10": 0.662, "PBEsol": 0.601, "RPBE": 0.423}, {"member": "Ru", "r²SCAN+rVV10": 0.508, "PBEsol": 0.506, "RPBE": 0.33}, {"member": "Rh", "r²SCAN+rVV10": 0.515, "PBEsol": 0.546, "RPBE": 0.403}, {"member": "Pd", "r²SCAN+rVV10": 0.609, "PBEsol": 0.66, "RPBE": 0.49}, {"member": "Ag", "r²SCAN+rVV10": 0.702, "PBEsol": 0.753, "RPBE": 0.532}, {"member": "In", "r²SCAN+rVV10": 0.598, "PBEsol": 0.633, "RPBE": 0.431}, {"member": "Sn", "r²SCAN+rVV10": 0.583, "PBEsol": 0.612, "RPBE": 0.419}, {"member": "Sb", "r²SCAN+rVV10": 0.712, "PBEsol": 0.733, "RPBE": 0.553}, {"member": "Hf", "r²SCAN+rVV10": 0.363, "PBEsol": 0.363, "RPBE": 0.147}, {"member": "W", "r²SCAN+rVV10": 0.496, "PBEsol": 0.42, "RPBE": 0.291}, {"member": "Re", "r²SCAN+rVV10": 0.442, "PBEsol": 0.364, "RPBE": 0.235}, {"member": "Os", "r²SCAN+rVV10": 0.352, "PBEsol": 0.378, "RPBE": 0.21}, {"member": "Ir", "note": "Its own record lists a doubt.", "r²SCAN+rVV10": 0.388, "PBEsol": 0.425, "RPBE": 0.292}, {"member": "Pt", "r²SCAN+rVV10": 0.456, "PBEsol": 0.513, "RPBE": 0.357}, {"member": "Au", "r²SCAN+rVV10": 0.596, "PBEsol": 0.642, "RPBE": 0.457}, {"member": "Pb", "r²SCAN+rVV10": 0.659, "PBEsol": 0.693, "RPBE": 0.489}, {"member": "Bi", "r²SCAN+rVV10": 0.757, "PBEsol": 0.78, "RPBE": 0.579}], "agreement": {"margin": 0.02, "all methods": {"on_each_member's_sign": {"agree": 34, "disagree": 0}, "on_each_pair's_order": {"agree": 395, "disagree": 49, "too_close_to_tell": 117}}, "PBEsol against r²SCAN+rVV10": {"on_each_member's_sign": {"agree": 34, "disagree": 0}, "on_each_pair's_order": {"agree": 442, "disagree": 23, "too_close_to_tell": 96}, "mean_difference": 0.0111, "mean_absolute_difference_as_percent_of_the_mean_size": 6.5, "mean_absolute_difference_in_changes_between_members_as_percent_of_their_mean_size": 37.8}, "RPBE against r²SCAN+rVV10": {"on_each_member's_sign": {"agree": 34, "disagree": 0}, "on_each_pair's_order": {"agree": 418, "disagree": 36, "too_close_to_tell": 107}, "mean_difference": -0.184, "mean_absolute_difference_as_percent_of_the_mean_size": 34.2, "mean_absolute_difference_in_changes_between_members_as_percent_of_their_mean_size": 45.3}}}]}